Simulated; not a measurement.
{"material": "amorphous SiO₂/largely crystalline HfO₂ with an oxide layer of Ac, at 10.9×10¹⁴ cations/cm²", "family": "thinner and thicker dipole layers between amorphous silica and largely crystalline hafnia", "design": {"dopant": "Ac", "codopant": null, "share": 50, "cations": 12}, "added_cations_1e14_per_cm2": {"Ac": 10.88}, "method": "Learned potentials made this structure. NEP89 quenched the two films, and PET-MAD relaxed them, and then, with every mass set to 25 u, melted the middle of the stack at 5000 K, held it at 3200 K for 4.5 ps, cooled it to 1400 K in 9 ps and then to 100 K, and relaxed it. r²SCAN at 500 eV (PAW, Γ point, dipole correction) then relaxed it for up to 12 steps, towards 0.12 eV/Å. Atoms tagged 0 stayed where the potentials put them, and those tagged 2 moved as one body. The undoped stacks' and crystalline oxides' values were calculated beforehand in the DFT code, with the same PAW files. A threshold shift is the vacuum step of a blank, which is the same stack with a layer of HfO₂, less this stack's. The blank's layer has as many cations as this one. What HSE06 adds to the blank is taken from a blank with eight. No cell was tested for whether bonds still join the silica to the hafnia.", "check_against_measurements": "At this dose the method failed its check. With La, Al and Y, mean shifts from the blank were 0.37 V off, where predicting no shift gives 0.29, though the three came out in the measured order. From the stack with no layer, which wasn't the check's zero, they were 0.20 V off. The measured values were interpolated or scaled from other doses, and the other elements and quantities are unchecked at this one. No measured shift was compared for Ac.", "limits": "There is no silicon channel, gate metal or fixed charge, and the layer was put at the interface by hand. The potentials have no explicit long-range electrostatics. PET-MAD's energies favour large dipoles more than r²SCAN's do, so it probably exaggerates differences between layers. The slab's free faces can set its gap. The melt's height is fixed by an assumed volume for each oxide, which the added thickness mostly repeats.", "note": "This is one small glass. Its step scatters from glass to glass by 0.6 to 1.2 V, depending on the layer, so only the mean of many is a prediction. A state's shares are as the DFT code divides it among the atoms, and another division would give other shares.", "zero_of_the_shifts": "The blank only adds HfO₂ to HfO₂, which should shift nothing, yet its vacuum step lies 0.41 ± 0.05 V from that of the stack with no layer, for an unknown cause. So the zero of these shifts is unsure by about that much, and those from the blank were mostly more negative than the measured ones.", "threshold_shift_of_all_cells_V": {"mean": -0.761, "standard_error": 0.081, "cells": 127, "mean_from_the_stack_with_no_layer": -0.349}, "r2SCAN": {"vacuum_step_hafnia_less_silica_eV": -1.336, "slab_gap_eV": 3.439, "highest_filled_state_shares": {"O": 0.95, "Si": 0.0, "Hf": 0.01, "Ac": 0.04}, "lowest_empty_state_shares": {"O": 0.43, "Si": 0.0, "Hf": 0.52, "Ac": 0.05}, "threshold_shift_V": -0.538, "largest_force_left_eV_per_angstrom": 0.077, "dopants": {"Ac": {"effective_coordination_number": 5.81, "oxygen_bond_angstrom": 2.548, "share_of_its_oxygens_on_Si": 0.29, "share_of_its_oxygens_on_Hf": 0.67}}, "Si_O_Si_bridges": 42, "oxygens_on_one_Si": 12, "O_O_bonds": 0}, "structure_from_the_learned_potentials": {"cell_angstrom": [10.5, 10.5, 31.0], "elements": "O O O O Si O O Si O Si O Si O O O O O Si Si O O Si Si Si O Si O O O Si O O O Si Si O O O Si O Si O O Si O Si O O Si O O O O O Si O O O O O O Si O Si Si O O O Si O O Si O O Hf O O O O O Hf O Hf Hf O O O Hf Hf O Hf Hf O O Hf Hf O O O O O O O O O Hf O O Hf Hf O O O O O O O Hf O O O Hf Hf Hf O Hf Hf O O O Hf O O O Hf O O O Hf O Hf O Hf O Ac O Ac O O O O O O O O Ac O O O Ac Ac O O Ac Ac O O Ac O Ac Ac O Ac Ac", "tags": "111010101100111010101010011111110101000001110000000000011001110011110001112212122212112122222111111122121221212212112121112111222212211221112122111111111111111111111111111111", "positions_angstrom": [[1.802, 6.837, 9.562], [7.802, 8.381, 9.398], [9.722, 2.786, 11.738], [5.884, 2.443, 5.287], [9.86, 4.004, 12.814], [0.564, 1.267, 5.202], [5.717, 0.192, 13.697], [8.22, 1.629, 8.087], [8.585, 5.988, 9.364], [3.132, 5.945, 10.014], [4.979, 0.571, 7.052], [3.121, 4.092, 7.47], [9.775, 0.359, 11.119], [0.989, 9.21, 12.317], [10.448, 9.928, 16.278], [8.508, 2.124, 5.047], [7.31, 6.833, 11.484], [9.2, 8.319, 5.664], [1.637, 8.292, 8.79], [8.0, 7.351, 5.058], [5.57, 0.916, 9.623], [5.835, 0.018, 8.305], [7.7, 8.341, 11.007], [1.862, 1.843, 8.564], [3.276, 1.653, 5.418], [4.348, 8.028, 8.723], [8.473, 2.036, 9.623], [3.3, 4.811, 8.899], [9.562, 5.365, 11.87], [10.44, 9.404, 11.118], [7.214, 4.336, 11.328], [0.502, 9.08, 9.631], [7.012, 6.582, 7.335], [8.187, 5.525, 10.908], [3.934, 6.487, 5.957], [3.083, 8.995, 9.016], [9.583, 1.3, 7.284], [5.411, 6.386, 5.262], [4.66, 1.943, 6.237], [0.157, 7.94, 5.015], [6.974, 6.236, 5.734], [8.506, 1.219, 16.454], [3.048, 1.601, 9.641], [9.831, 1.82, 10.474], [1.915, 0.639, 7.472], [9.534, 1.0, 5.68], [1.792, 3.168, 7.602], [2.84, 7.321, 5.097], [8.152, 7.243, 8.295], [7.395, 0.229, 7.899], [2.162, 9.77, 5.212], [4.149, 7.168, 7.398], [7.429, 4.682, 5.416], [3.195, 5.057, 6.182], [1.643, 8.293, 5.594], [6.646, 9.393, 11.594], [4.45, 6.96, 9.946], [9.048, 9.944, 5.413], [7.467, 2.858, 7.329], [9.224, 8.427, 11.548], [3.055, 5.46, 11.526], [5.272, 9.68, 12.507], [4.41, 3.12, 7.326], [1.981, 0.748, 5.827], [4.297, 1.215, 10.601], [0.593, 1.999, 9.541], [5.6, 8.967, 8.532], [4.626, 2.359, 11.663], [7.337, 3.072, 5.721], [9.196, 7.953, 7.267], [1.437, 8.235, 7.191], [8.877, 10.275, 15.791], [8.844, 8.962, 19.929], [9.612, 4.21, 19.852], [2.199, 0.609, 25.557], [0.447, 7.008, 25.981], [2.55, 9.235, 20.088], [2.203, 9.856, 23.973], [7.562, 3.512, 22.302], [5.7, 9.863, 23.97], [9.198, 0.61, 25.555], [5.7, 7.336, 24.17], [2.095, 9.894, 21.89], [5.699, 0.613, 25.554], [2.025, 8.401, 14.719], [4.032, 4.6, 17.822], [5.699, 2.086, 24.164], [5.754, 5.331, 18.489], [7.45, 8.45, 24.453], [7.45, 4.568, 25.926], [5.699, 5.863, 25.558], [0.451, 3.196, 24.455], [3.951, 4.567, 25.93], [0.155, 3.223, 22.19], [7.372, 7.722, 20.285], [0.812, 9.891, 14.284], [5.584, 8.798, 20.003], [1.029, 1.802, 18.301], [0.836, 0.725, 21.042], [10.478, 7.104, 18.078], [0.449, 4.566, 25.926], [9.2, 7.331, 24.16], [0.527, 8.787, 22.346], [7.452, 7.01, 25.98], [7.205, 8.799, 22.201], [7.45, 3.2, 24.452], [2.199, 7.329, 24.167], [0.341, 5.99, 21.296], [3.948, 8.448, 24.457], [9.341, 4.747, 21.849], [7.45, 9.818, 25.928], [0.448, 9.815, 25.924], [4.908, 7.092, 17.591], [2.2, 2.079, 24.166], [3.202, 5.642, 14.278], [3.841, 8.484, 22.332], [3.947, 7.008, 25.985], [6.078, 4.784, 21.792], [9.201, 2.082, 24.166], [5.117, 6.126, 20.47], [4.226, 3.683, 22.133], [0.36, 2.488, 20.143], [3.949, 3.199, 24.455], [2.702, 3.149, 18.034], [3.835, 0.663, 21.908], [3.801, 7.966, 19.092], [2.199, 5.859, 25.559], [5.699, 4.614, 23.972], [3.949, 1.759, 25.981], [3.951, 9.817, 25.93], [4.645, 2.139, 20.822], [7.448, 1.76, 25.979], [9.197, 9.859, 23.97], [6.264, 0.93, 20.918], [5.404, 9.746, 21.826], [9.2, 4.608, 23.969], [0.449, 1.757, 25.984], [2.424, 6.522, 19.431], [0.564, 5.592, 19.212], [4.022, 1.913, 18.999], [9.199, 5.862, 25.553], [0.063, 6.376, 15.078], [0.45, 8.445, 24.452], [2.202, 4.608, 23.974], [7.236, 2.076, 18.446], [7.705, 6.054, 21.497], [5.482, 8.683, 15.613], [1.906, 3.876, 19.934], [9.08, 1.569, 19.73], [4.155, 10.329, 11.496], [1.477, 1.189, 14.293], [8.843, 3.647, 14.005], [5.499, 3.638, 13.883], [9.24, 10.366, 14.207], [7.126, 4.231, 17.512], [0.156, 2.65, 15.858], [7.84, 9.111, 16.232], [5.979, 3.69, 20.048], [0.961, 4.524, 17.512], [2.671, 5.806, 21.789], [6.939, 2.286, 12.787], [0.861, 4.095, 13.388], [4.804, 8.307, 13.209], [8.559, 6.497, 16.336], [8.951, 0.097, 21.696], [2.78, 8.668, 17.558], [7.366, 6.706, 18.607], [2.237, 6.462, 16.359], [6.574, 6.822, 14.944], [1.352, 6.633, 13.005], [5.394, 5.873, 13.007], [2.541, 2.905, 16.058], [0.605, 9.508, 18.589], [3.175, 3.067, 13.707]]}, "structure_after_r2SCAN": {"cell_angstrom": [10.5, 10.5, 31.0], "elements": "O O O O Si O O Si O Si O Si O O O O O Si Si O O Si Si Si O Si O O O Si O O O Si Si O O O Si O Si O O Si O Si O O Si O O O O O Si O O O O O O Si O Si Si O O O Si O O Si O O Hf O O O O O Hf O Hf Hf O O O Hf Hf O Hf Hf O O Hf Hf O O O O O O O O O Hf O O Hf Hf O O O O O O O Hf O O O Hf Hf Hf O Hf Hf O O O Hf O O O Hf O O O Hf O Hf O Hf O Ac O Ac O O O O O O O O Ac O O O Ac Ac O O Ac Ac O O Ac O Ac Ac O Ac Ac", "tags": "111010101100111010101010011111110101000001110000000000011001110011110001112212122212112122222111111122121221212212112121112111222212211221112122111111111111111111111111111111", "positions_angstrom": [[1.788, 6.851, 9.572], [7.804, 8.405, 9.361], [9.812, 2.852, 11.694], [5.884, 2.443, 5.287], [9.889, 4.138, 12.706], [0.564, 1.267, 5.202], [5.667, 0.29, 13.554], [8.22, 1.629, 8.087], [8.607, 6.002, 9.309], [3.116, 5.936, 10.022], [4.979, 0.571, 7.052], [3.121, 4.092, 7.47], [9.602, 0.395, 10.974], [0.937, 9.452, 12.229], [10.368, 10.397, 16.119], [8.508, 2.124, 5.047], [7.291, 6.861, 11.412], [9.2, 8.319, 5.664], [1.616, 8.301, 8.798], [8.0, 7.351, 5.058], [5.6, 0.979, 9.572], [5.835, 0.018, 8.305], [7.681, 8.374, 10.97], [1.862, 1.843, 8.564], [3.276, 1.653, 5.418], [4.325, 8.034, 8.729], [8.478, 2.16, 9.573], [3.296, 4.829, 8.88], [9.577, 5.461, 11.75], [10.364, 9.492, 11.052], [7.252, 4.343, 11.245], [0.456, 9.099, 9.586], [7.012, 6.582, 7.335], [8.176, 5.558, 10.845], [3.934, 6.487, 5.957], [3.06, 9.007, 8.998], [9.583, 1.3, 7.284], [5.411, 6.386, 5.262], [4.66, 1.943, 6.237], [0.157, 7.94, 5.015], [6.974, 6.236, 5.734], [8.414, 1.67, 16.259], [3.083, 1.673, 9.587], [9.808, 1.884, 10.439], [1.915, 0.639, 7.472], [9.534, 1.0, 5.68], [1.792, 3.168, 7.602], [2.84, 7.321, 5.097], [8.152, 7.243, 8.295], [7.395, 0.229, 7.899], [2.162, 9.77, 5.212], [4.149, 7.168, 7.398], [7.429, 4.682, 5.416], [3.195, 5.057, 6.182], [1.643, 8.293, 5.594], [6.616, 9.431, 11.511], [4.42, 6.966, 9.946], [9.048, 9.944, 5.413], [7.467, 2.858, 7.329], [9.2, 8.47, 11.529], [3.02, 5.411, 11.509], [5.225, 9.754, 12.386], [4.41, 3.12, 7.326], [1.981, 0.748, 5.827], [4.33, 1.296, 10.547], [0.605, 1.968, 9.54], [5.578, 8.975, 8.544], [4.669, 2.426, 11.603], [7.337, 3.072, 5.721], [9.196, 7.953, 7.267], [1.437, 8.235, 7.191], [8.795, 10.715, 15.614], [8.889, 9.53, 19.772], [9.657, 4.781, 19.702], [2.234, 1.302, 25.406], [0.482, 7.701, 25.83], [2.533, 9.719, 19.983], [2.238, 10.549, 23.822], [7.596, 4.157, 22.18], [5.735, 10.556, 23.818], [9.233, 1.304, 25.404], [5.735, 8.03, 24.019], [2.137, 10.511, 21.727], [5.734, 1.306, 25.403], [1.988, 8.804, 14.646], [4.067, 5.114, 17.645], [5.734, 2.78, 24.013], [5.77, 5.876, 18.345], [7.486, 9.143, 24.302], [7.485, 5.261, 25.775], [5.734, 6.556, 25.407], [0.486, 3.889, 24.304], [3.986, 5.26, 25.779], [0.2, 3.862, 22.07], [7.409, 8.322, 20.132], [0.767, 10.244, 14.161], [5.623, 9.425, 19.853], [1.121, 2.276, 18.214], [0.884, 1.343, 20.923], [10.519, 7.618, 17.912], [0.484, 5.259, 25.775], [9.235, 8.024, 24.009], [0.55, 9.443, 22.235], [7.488, 7.703, 25.829], [7.23, 9.435, 22.073], [7.485, 3.893, 24.301], [2.234, 8.022, 24.016], [0.366, 6.604, 21.108], [3.983, 9.141, 24.306], [9.382, 5.348, 21.656], [7.485, 10.511, 25.777], [0.483, 10.508, 25.773], [4.931, 7.589, 17.506], [2.235, 2.772, 24.014], [3.213, 5.938, 14.232], [3.893, 9.143, 22.211], [3.982, 7.702, 25.834], [6.119, 5.422, 21.636], [9.236, 2.775, 24.014], [5.129, 6.75, 20.366], [4.278, 4.3, 22.019], [0.419, 3.059, 19.966], [3.984, 3.892, 24.304], [2.78, 3.631, 17.861], [3.851, 1.285, 21.704], [3.857, 8.547, 18.947], [2.234, 6.552, 25.408], [5.734, 5.308, 23.82], [3.984, 2.452, 25.83], [3.986, 10.51, 25.779], [4.694, 2.771, 20.658], [7.483, 2.453, 25.828], [9.232, 10.552, 23.819], [6.309, 1.571, 20.808], [5.45, 10.383, 21.652], [9.235, 5.302, 23.818], [0.484, 2.45, 25.833], [2.464, 7.084, 19.226], [0.626, 6.137, 19.036], [4.204, 2.465, 18.808], [9.234, 6.555, 25.401], [0.109, 6.633, 14.952], [0.485, 9.138, 24.301], [2.237, 5.301, 23.823], [7.238, 2.649, 18.241], [7.748, 6.683, 21.374], [5.359, 9.078, 15.477], [2.006, 4.398, 19.81], [9.142, 2.143, 19.528], [4.124, 10.382, 11.357], [1.482, 1.507, 14.162], [8.87, 3.816, 13.9], [5.541, 3.754, 13.896], [9.154, 10.782, 14.022], [7.134, 4.821, 17.337], [0.183, 3.089, 15.702], [7.771, 9.548, 16.063], [6.029, 4.317, 19.912], [1.035, 4.98, 17.406], [2.703, 6.419, 21.616], [6.99, 2.379, 12.8], [0.864, 4.304, 13.307], [4.684, 8.425, 13.091], [8.576, 6.963, 16.228], [8.996, 0.716, 21.512], [2.94, 9.298, 17.406], [7.38, 7.243, 18.52], [2.312, 6.915, 16.262], [6.535, 7.162, 14.919], [1.371, 6.864, 12.926], [5.45, 6.03, 13.109], [2.593, 3.258, 15.95], [0.651, 10.072, 18.418], [3.196, 3.309, 13.537]]}, "run_times": ["melt and quench of 2 cells with the learned potential PET-MAD, 64 runs (174 atoms): 2,699 to 5,147 s each on 4 vCPUs (AMD EPYC, Intel Xeon).", "r²SCAN relaxation, 128 runs (174 atoms): 419 to 4,135 s each on 16 vCPUs (AMD EPYC, Intel Xeon).", "a step, with no result as it stopped with an error, 8 runs: 7 to 9 s each on 16 vCPUs (AMD EPYC, Intel Xeon)."]}